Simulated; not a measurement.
{"formula": "C13H12N4O3S", "space_group": "P2_1/m", "property": "Bader charges", "method": {"name": "r²SCAN+rVV10, with Bader's analysis of the density", "program": "our DFT code", "known_error": "In our tests on over 100 crystals, our DFT code's and VASP's mean charges of an element differed by 0.01 e in the median, and by about 0.3 e at most, in perchlorates, where our DFT code's match a calculation with all the electrons."}, "notes": ["Sites are numbered by element in the order of the structure's list, and are given only where an element's atoms differ by 0.05 e or more.", "A Bader charge is not an oxidation state: in a salt it's usually smaller, and in an alloy it also counts how the atoms share the space.", "Our own script averages the atoms' charges, and gives any maximum of the density on a bond between two like atoms of a non-metal or metalloid to those atoms."], "caution": "The crystal's structure or ground state is in some doubt; see the notes after the results.", "values": {"mean_charges_e": {"C": 0.57, "H": 0.09, "O": -1.22, "N": -1.28, "S": 0.35}, "charges_of_unlike_sites_e": {"C1": 1.04, "C2": 1.94, "C3": 1.05, "C4": -0.2, "C5": -0.03, "C6": -0.26, "C7": 0.32, "C8": 1.03, "C9": 0.29, "C10": 0.31, "C11": 1.44, "C12": 0.43, "C13": 0.0, "H1": 0.14, "H2": 0.08, "H3": 0.14, "H4": 0.11, "H5": 0.08, "H6": 0.11, "H7": 0.06, "H8": 0.08, "H9": 0.05, "O1": -1.25, "O2": -1.18, "O3": -1.22, "N1": -1.35, "N2": -1.23, "N3": -1.24, "N4": -1.3}, "mean_basin_volumes_Å3": {"C": 8.1, "H": 6.4, "O": 18.6, "N": 12.1, "S": 23.4}}, "structure": {"cell": {"a": 8.134, "b": 6.435, "c": 12.414, "beta": 98.02}, "sites": [["C", "2e", 0.0187, 0.25, 0.0122], ["C", "2e", 0.0243, 0.25, 0.3714], ["C", "2e", 0.0566, 0.25, 0.1849], ["C", "2e", 0.0604, 0.25, 0.9037], ["C", "2e", 0.0607, 0.25, 0.7171], ["C", "2e", 0.2298, 0.25, 0.7536], ["C", "2e", 0.3044, 0.25, 0.3233], ["C", "2e", 0.3635, 0.25, 0.6878], ["C", "2e", 0.7042, 0.25, 0.9721], ["C", "2e", 0.7537, 0.25, 0.4277], ["C", "2e", 0.7714, 0.25, 0.2306], ["C", "2e", 0.8864, 0.25, 0.1542], ["C", "2e", 0.9638, 0.25, 0.8021], ["H", "2e", 0.0128, 0.25, 0.6311], ["H", "2e", 0.3205, 0.25, 0.5992], ["H", "2e", 0.3635, 0.25, 0.2502], ["H", "2e", 0.6083, 0.25, 0.0248], ["H", "2e", 0.6245, 0.25, 0.3912], ["H", "2e", 0.8294, 0.25, 0.7893], ["H", "4f", 0.2181, 0.6117, 0.5222], ["H", "4f", 0.3072, 0.6112, 0.0789], ["H", "4f", 0.3416, 0.1114, 0.3712], ["O", "2e", 0.0832, 0.25, 0.468], ["O", "2e", 0.5112, 0.25, 0.7242], ["O", "2e", 0.6196, 0.25, 0.2109], ["N", "2e", 0.1253, 0.25, 0.2915], ["N", "2e", 0.1389, 0.25, 0.0987], ["N", "2e", 0.854, 0.25, 0.339], ["N", "2e", 0.8638, 0.25, 0.042], ["S", "2e", 0.2701, 0.25, 0.8933]], "relaxed_in": "r²SCAN+rVV10", "starting_structure": "a measured one from the Crystallography Open Database"}, "ground_state": {"method": "r²SCAN+rVV10", "program": "our DFT code", "energy_above_hull_meV_per_atom": 214, "magnetic_order": "none"}, "notes_on_the_results": {"notes": ["The basins leave out 4% of the cell, where the density is under 0.001 electrons per bohr³.", "The remaining notes are on the crystal's structure and ground state.", "Its volume ends 6% smaller than in the measured structure from which it began. The calculation leaves out thermal and zero-point expansion.", "In our tests on crystals of molecules, so narrow a gap in r²SCAN+rVV10 was typically 25 to 40% narrower than HSE06's, which may itself be too narrow."]}, "run_times": {"this_property": ["Our DFT code, r²SCAN+rVV10 single point with Bader charges (66 atoms, 60 k-points): 26 s on 16 vCPUs (AMD EPYC)."]}}